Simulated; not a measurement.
{"formula": "ZrSnSe4", "space_group": "Pmn2_1", "property": "orbital make-up of the electronic states", "method": {"name": "r²SCAN+rVV10, with Löwdin's projections of the states", "program": "our DFT code", "known_error": "In our tests on 61 crystals, our DFT code and VASP agreed within 0.05 eV on a centre and 1 point on a share nine times in ten, but another choice of orbitals often changes a share by 10 to 60% of itself, and typically moves a centre by 0.1 eV, or by 0.3 for an early metal's d and 0.7 for a metal's p."}, "notes": ["Our DFT code projects the states on free atoms' orbitals, made orthogonal by Löwdin's method, and our own script averages over energy, so counts and shares are approximate.", "A shell's centre is the mean energy of the middle 80% of its filled states, over all its element's atoms, and its marks are the means around their 10% and 90% points. Its count includes its share of the bonds, so a formally empty shell has one too.", "Energies are from the Fermi level, and states are counted down to −17 eV. A shell may have gaps between its marks, so its centre is a mean and needn't be a level. Weight in a distant band can pull a mark far out, and the centre too.", "Densities of states are of both spins, and are converged to about 5%, except beside narrow peaks and in dips. Those at the Fermi level are averaged over about 0.1 eV, so beside a steep edge they take in its tail.", "The rest of the states lies in shells that aren't named, such as most elements' outer s, or in no orbital, as between the atoms. Most metals' empty p shells aren't projected on, so their neighbours' counts and shares take in part of that weight.", "These states are calculated without spin–orbit coupling, which would split Se 4p and Sn 5p."], "caution": "The crystal's structure or ground state is in some doubt; see the notes after the results.", "values": {"filled_shells": {"Zr 4d": {"electrons_per_atom": 2.6, "centre_eV": null, "lower_mark_eV": null, "upper_mark_eV": -1.2}, "Sn 5s": {"electrons_per_atom": 1.3, "centre_eV": -7.72, "lower_mark_eV": -13.4, "upper_mark_eV": -5.5}, "Sn 5p": {"electrons_per_atom": 2.0, "centre_eV": null, "lower_mark_eV": null, "upper_mark_eV": -2.2}, "Se 4p": {"electrons_per_atom": 4.5, "centre_eV": -2.18, "lower_mark_eV": -4.5, "upper_mark_eV": -0.6}}, "states_at_the_fermi_level_per_eV_per_atom": 0.16, "mean_states_per_eV_per_atom_in_ranges_from_the_fermi_level": {"−1.5 to 0 eV": 0.79, "−0.3 to 0 eV": 0.29, "0 to 0.3 eV": 0.08, "0 to 1.5 eV": 0.21}, "shares_at_the_fermi_level_percent": {"Se 4p": 77, "Zr 4d": 10, "Sn 5s": 9, "Sn 5p": 1, "the rest": 3}, "states_at_the_fermi_level_per_eV_per_atom_of_its_element": {"Zr 4d": 0.099, "Sn 5s": 0.086, "Sn 5p": 0.007, "Se 4p": 0.18}}, "structure": {"cell": {"a": 3.797, "b": 6.685, "c": 12.459}, "sites": [["Zr", "2a", 0, 0.081, 0], ["Sn", "2a", 0, 0.4225, 0.5038], ["Se", "2a", 0, 0.0819, 0.3758], ["Se", "2a", 0, 0.4177, 0.8761], ["Se", "2a", 0, 0.7443, 0.1283], ["Se", "2a", 0, 0.7622, 0.6282]], "relaxed_in": "r²SCAN+rVV10", "starting_structure": "a calculated one from the Open Quantum Materials Database"}, "ground_state": {"method": "r²SCAN+rVV10", "program": "our DFT code", "energy_above_hull_meV_per_atom": 65, "magnetic_order": "none"}, "notes_on_the_results": {"notes": ["Part of Zr 4d lies far down, among the s bands, which pull its lower mark down to −9.2 eV, and can pull its centre too, which comes out at −2.87 eV, so neither is given as a value.", "Part of Sn 5p lies far down, among the s bands, which pull its lower mark down to −12.8 eV, and can pull its centre too, which comes out at −5.48 eV, so neither is given as a value.", "Within 1.5 eV of the Fermi level the density of states, per eV and atom and averaged over about 0.1 eV, is highest (1.25) at −0.80 eV. Within 1.5 eV of the Fermi level it is lowest (0.068) at +0.20 eV.", "The remaining notes are on the crystal's structure and ground state.", "The crystal's relaxation moved far from the starting structure.", "The ground state's bands, in r²SCAN+rVV10, touch or overlap only slightly, and that functional can close a real gap."]}, "run_times": {"this_property": ["Our DFT code, r²SCAN+rVV10 single point with density of states (12 atoms, 162 k-points, 1,020-point k-mesh for the density of states): 99 s on 16 vCPUs (Intel Xeon)."]}}